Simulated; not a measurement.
{"step": "CCHCH2CCCHCHC* → CCH2CHC* + CCHCHC*", "covered_by": "O*, 6 in the cell, or 5.6 a nm²", "face": "Rh(211)", "about": "Part of a network of reactions for the thermal atomic layer deposition of Rh on itself. The slab was cut from the crystal at rev-vdW-DF2's lattice (a = 3.811 Å), and is 8.4 Å thick, with its lowest 50% of atoms held. It has (111) terraces three atoms wide, between (100) steps. In rev-vdW-DF2's tests of this slab with Cl, CO and an adatom, a finer k-mesh than the energies' moved an energy of adsorption by up to 0.02 eV (1.3%), a wider cell (where the site was the same) by 0.006 eV (0.4%), and more held layers by 0.03 eV (1.7%), where the percentages are of those energies' mean size. The clean slab has no moment in rev-vdW-DF2, but r²SCAN+rVV10 has a magnetic state that is 2 meV an atom lower, which isn't used.", "method": "Plane-wave PAW DFT in our DFT code. rev-vdW-DF2 made the structures and vibrations, from starts that learned potentials proposed, and r²SCAN+rVV10, optB88-vdW and RPBE are single points on those structures. optB88-vdW is close kin to rev-vdW-DF2, so their agreement shows little. RPBE has no dispersion, so it binds large fragments too weakly, to the slab and to each other. A star marks what is adsorbed. Energies are electronic, with no zero-point energy unless they say so. PET-MAD ran with D3 dispersion. The slab is Rh72, with its lowest 36 atoms held, in a cell of 1.07 nm² by 25 Å, with a dipole correction. Its k-mesh is 2×2 shifted for structures and 3×3 for energies, which are extrapolated from a Gaussian smearing of 0.2 eV. Each energy had a search for lower electronic states. rev-vdW-DF2's also tested for a magnet, and the other methods have spin only where it found one. In a bond or a structure the slab's atoms are marked (s) and the layer's (l), and z is from the slab's highest atom under the layer alone. Atoms count as bonded within 1.22 times the sum of their covalent radii plus 0.1 Å, and hollows of different stacking aren't told apart. Wavenumbers are with the slab held still, so by the reduced mass the stretch of a bond to one of its atoms is too low, by up to about half where that atom is much the lighter. The layer is held still too, so the stretch of a heavy atom's bond to one of its light atoms can be several times too low. The layer's copies are spectators, and whatever the equation names is added to them. Every structure has that same count, which stay whole on the slab but are arranged anew, and its energy is taken against the layer alone, as its own search arranged it, which needn't be the lowest way. What is added can squeeze the spectators into the rest of a small cell, which can cost more than on a wide face at this coverage. Only a metal atom that is added, bare or in a complex, may bond to spectators, and not if one of its ligands is their like. Any other bond to one counts as another species, and so as another step. Whether such a layer would form, or last at a process's temperature, isn't tested here. Each reactant and product is at its lowest found, in a cell of its own with the whole layer.", "the_layer_alone_in_rev-vdW-DF2": {"copies_by_their_bonds": {"O to 3 Rh": 6}}, "search": "The learned potential PET-MAD began 18 scans and 40 guesses with the bonds half made, tried tops in 64 further arrangements of the spectators, and refined the lowest. DFT tried 3 of its lowest paths, and a lower one may exist. Moves between sites, of the spectators too, are taken to be faster than the step.", "known_errors": ["Against 15 barriers of small molecules on Ru, Rh, Ir and NiAl, derived from measurements (three are those of functionals that match molecular beams, one of them RPBE), the mean absolute error was 0.41 eV (46% of the mean size) in rev-vdW-DF2, 0.50 (55%) in r²SCAN+rVV10, 0.35 (39%) in optB88-vdW and 0.16 (18%) in RPBE. On average rev-vdW-DF2 put the 7 from the gas 0.56 eV (77%) too low, the 5 splittings on the surface 0.29 eV (31%) too low and the 3 recombinations 0.28 eV (22%) too high. In rev-vdW-DF2, 29 differences between them of over 0.2 eV (0.87 on average) were 58% off, and 86% had the right sign. So rev-vdW-DF2 missed our pass mark (0.2 eV and 25%, with differences under 50% off and 85% right in sign). RPBE met it. Trends between faces are barely tested. No measured case had a halogen, a precursor or a large ligand, or was on Mo or a silicide.", "That check is of clean faces. Among spectators only two values were checked, water's binding among O on Ru and CO's barrier to burning among O on Rh (with 0.44 of a layer, against the measured 0.5), and the mean absolute error was 0.18 eV (20% of the mean size) in rev-vdW-DF2, 0.33 (37%) in r²SCAN+rVV10, 0.18 (21%) in optB88-vdW and 0.27 (30%) in RPBE. These are too few for a pass.", "A lower arrangement may exist. A fragment that is no step's reactant has seldom had such a start.", "Of 161 random states and tops on covered faces, a search twice as long from another seed found one lower by over 0.1 eV for 29 (18%), by 1.12 eV at most, and only a higher one for 25. It found one for 1 of the 2 that had none.", "In 14 random cases with no spin in the narrower cells, VASP's r²SCAN+rVV10 gave the saddles' heights over their two ends within 0.008 eV of this program's on average (1.0% of their mean size), and 0.04 eV at worst."], "outcome": "The top is a saddle that was converged on DFT's forces, with a negative curvature along its mode. DFT relaxations from its two sides gave the structures before and after it. Those could stop at 0.05 eV/Å, so either may be a shelf and no true minimum.", "top_above_the_reactants_eV": {"covered": {"rev-vdW-DF2": 1.53, "r²SCAN+rVV10": 1.53, "optB88-vdW": 1.46, "RPBE": 1.48, "range": "0.07 eV, 5% of their mean size (0.07 eV without RPBE)"}, "clean": {"rev-vdW-DF2": 1.6, "r²SCAN+rVV10": 1.55, "optB88-vdW": 1.69, "RPBE": 1.65}}, "top_above_the_products_eV": {"covered": {"rev-vdW-DF2": 1.61, "r²SCAN+rVV10": 1.7, "optB88-vdW": 1.42, "RPBE": 1.6, "range": "0.28 eV, 18% of their mean size (0.28 eV without RPBE)"}, "clean": {"rev-vdW-DF2": 1.67, "r²SCAN+rVV10": 1.8, "optB88-vdW": 1.69, "RPBE": 1.74}}, "reaction_energy_eV": {"covered": {"rev-vdW-DF2": -0.08, "r²SCAN+rVV10": -0.17, "optB88-vdW": 0.04, "RPBE": -0.12, "range": "0.21 eV, 205% of their mean size (0.21 eV without RPBE)", "signs": "differ"}, "clean": {"rev-vdW-DF2": -0.07, "r²SCAN+rVV10": -0.24, "optB88-vdW": 0.0, "RPBE": -0.09}}, "rise_of_the_top_from_the_clean_face_eV": {"rev-vdW-DF2": 1.37, "r²SCAN+rVV10": 1.55, "optB88-vdW": 1.18, "RPBE": 1.35, "range": "0.37 eV, 27% of their mean size (0.37 eV without RPBE)", "signs": "agree"}, "rates": {"about": "By transition-state theory, at kT/h over the highest in free energy of the top and the two sides, with no tunnelling, diffusion or count of equivalent paths. Where two fragments meet, a constant is per site, and is to be multiplied by both coverages. The adsorbate's atoms vibrate harmonically on a rigid slab, with imaginary modes and those under 50 cm⁻¹ raised to that, which understates the entropy of what is loosely bound. They leave out the layer's own vibrations and the entropy of its arrangements.", "°C": [200, 300, 400], "forward": {"rev-vdW-DF2_zero_point_change_to_the_top_eV": -0.03, "rev-vdW-DF2_prefactor_over_the_top_at_300_°C_per_s": "9.9e+12", "log10_rate_constant_per_s": {"rev-vdW-DF2": [-3.0, -0.2, 1.8], "r²SCAN+rVV10": [-3.1, -0.2, 1.8], "optB88-vdW": [-2.4, 0.4, 2.3], "RPBE": [-2.5, 0.3, 2.2], "range": [0.7, 0.6, 0.5], "range_without_RPBE": [0.7, 0.6, 0.5]}}, "backward": {"rev-vdW-DF2_zero_point_change_to_the_top_eV": 0.01, "rev-vdW-DF2_prefactor_over_the_top_at_300_°C_per_s": "5.0e+12", "log10_rate_constant_per_s": {"rev-vdW-DF2": [-4.6, -1.6, 0.6], "r²SCAN+rVV10": [-5.6, -2.4, -0.1], "optB88-vdW": [-2.6, 0.1, 2.0], "RPBE": [-4.5, -1.4, 0.7], "range": [3.0, 2.5, 2.1], "range_without_RPBE": [3.0, 2.5, 2.1]}}}, "in_rev-vdW-DF2": {"apart": {"CCHCH2CCCHCHC*": "C to 3 Rh (×2); C to 1 Rh (×3); C to 2 Rh (×2)", "CCH2CHC*": "C to 3 Rh (×2); C to 1 Rh", "CCHCHC*": "C to 3 Rh; C to 1 Rh (×2); C to 4 Rh"}, "along_the_path": {"before": {"eV_against_the_top_on_the_structures_mesh": -0.19, "parting_C6–C7_Å": 1.5, "bonded": "C to 3 Rh (×4); C to 1 Rh (×3)"}, "top": {"eV_against_the_top_on_the_structures_mesh": 0.0, "parting_C6–C7_Å": 1.87, "bonded": "C to 3 Rh (×4); C to 1 Rh (×2)"}, "after": {"eV_against_the_top_on_the_structures_mesh": -0.63, "parting_C6–C7_Å": 2.55, "bonded": "C to 3 Rh (×2); C to 1 Rh (×2); C to 4 Rh (×2)"}}, "at_the_top": {"bonds_to_the_slab_Å": {"C1–Rh(s)": [1.95, 1.97, 2.0], "C4–Rh(s)": [2.3], "C6–Rh(s)": [1.97, 2.02, 2.04], "C7–Rh(s)": [2.01, 2.05, 2.1], "C11–Rh(s)": [2.23], "C13–Rh(s)": [1.93, 1.94, 2.07]}, "own_bonds_Å": {"C1–C2": 1.42, "C2–C4": 1.39, "C4–C6": 1.46, "C6–C7": 1.87, "C7–C8": 1.52, "C8–C11": 1.5, "C11–C13": 1.4}, "bader_charge_e": -0.89, "bader_charges_e": {"C1": -0.28, "C2": -0.01, "C4": -0.05, "C6": -0.28, "C7": -0.3, "C8": 0.06, "C11": -0.04, "C13": -0.31}, "work_function_eV": {"the_layer_alone": 5.67, "with_it": 4.75}, "wavenumbers_cm-1": "143 217 242 290 298 314 334 353 370 418 428 471 482 509 608 639 723 750 777 813 877 895 951 1028 1033 1124 1143 1146 1177 1257 1349 1371 1373 1405 2870 2916 3031 3043 3059", "to_the_nearest_spectators_Å": ["C13–O(l) 2.80", "C1–O(l) 2.86", "C11–O(l) 2.87"], "structure_Å": "C1 0.00 0.00 0.00; C2 -0.45 -0.41 1.28; H3 0.27 -0.58 2.08; C4 -1.82 -0.57 1.48; H5 -2.20 -0.77 2.49; C6 -2.76 -0.40 0.38; C7 -4.15 0.85 0.50; C8 -3.81 1.81 1.62; H9 -4.55 1.70 2.44; H10 -2.82 1.56 2.06; C11 -3.80 3.23 1.15; H12 -3.57 4.00 1.89; C13 -4.46 3.60 -0.02; Rh(s) -0.76 -0.77 -1.66; Rh(s) -0.36 1.80 -0.78; Rh(s) 1.78 0.05 -0.80; Rh(s) -2.13 -2.30 0.00; Rh(s) -2.93 0.85 -1.21; Rh(s) -4.58 -1.11 0.60; Rh(s) -6.12 0.94 -0.05; Rh(s) -2.49 3.51 -0.63; Rh(s) -4.96 2.65 -1.63; Rh(s) -4.65 5.36 -0.80; O(l) -3.89 6.16 0.93; O(l) 2.57 0.88 0.89; O(l) -0.98 3.08 0.63"}}, "doubts": ["Some of these results are doubtful; see the notes after them."], "notes_on_the_results": {"doubts": ["CCHCH2CCCHCHC*, with the layer, moves an atom of the slab by about 0.79 Å, so it doesn't simply lie on the face as that was cut.", "On a rigid slab the saddle has no imaginary mode, so its lowest one is left out of the rates.", "The top, with the layer, moves an atom of the slab by about 0.97 Å, so it doesn't simply lie on the face as that was cut."]}, "run_times": ["a search for a fragment's layers with the learned potential PET-MAD (97 atoms): 5,657 s on 16 vCPUs (AMD EPYC).", "anneals by molecular dynamics, and relaxations with a learned potential, and not DFT (78 atoms): 107 s on one shared H100.", "relaxations with a learned potential, and not DFT (78 atoms): 2 s on one shared H100.", "rev-vdW-DF2 relaxation of a slab in our DFT code, 5 runs (78 atoms): 67 to 138 s each on 16 vCPUs (AMD EPYC).", "rev-vdW-DF2 single point on a slab in our DFT code, with a search for lower electronic states, 3 runs (78 to 91 atoms): 56 to 1,519 s each on 16 vCPUs (AMD EPYC, Intel Xeon).", "a search for a fragment's poses with the learned potential PET-MAD (85 atoms): 731 s on 16 vCPUs (AMD EPYC).", "a search for a step's saddles with the learned potential PET-MAD, 2 runs (85 to 91 atoms): 893 to 1,024 s each on 16 vCPUs (AMD EPYC, Intel Xeon).", "a search for a fragment's poses among spectators with the learned potential PET-MAD (91 atoms): 292 s on 16 vCPUs (AMD EPYC).", "rev-vdW-DF2 search for a saddle and its ends in our DFT code, with the learned potential PET-MAD choosing the steps (91 atoms): 874 s on 16 vCPUs (AMD EPYC).", "r²SCAN+rVV10 single point on a slab in our DFT code, with a search for lower electronic states, 2 runs (78 to 91 atoms): 196 to 267 s each on 16 vCPUs (AMD EPYC).", "optB88-vdW single point on a slab in our DFT code, with a search for lower electronic states, 2 runs (78 to 91 atoms): 75 to 88 s each on 16 vCPUs (AMD EPYC).", "RPBE single point on a slab in our DFT code, with a search for lower electronic states, 2 runs (78 to 91 atoms): 41 to 69 s each on 16 vCPUs (AMD EPYC).", "rev-vdW-DF2 force constants of an adsorbate by finite differences in our DFT code, 3 runs (91 atoms): 384 to 1,028 s each on 16 vCPUs (AMD EPYC, Intel Xeon)."]}